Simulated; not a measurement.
{"property": "capture of carriers at a defect's level", "host": "wurtzite GaN", "formula": "GaN", "space_group": "P6_3mc", "defect": "As on a site of N next to Be on a site of Ga", "symbol": "As_N–Be_Ga", "level": "(+3/+2)", "method": "Every value is calculated by DFT, and not measured, in our plane-wave PAW DFT code. Each is under its method's name: the screened hybrid HSE06; DD-r²SCAN, which is r²SCAN with a share of 1/ε∞ = 0.184 of unscreened exact exchange; the middle-range hybrid HISS; or plain r²SCAN, whose gap is too narrow. The cell has 156 sites, on r²SCAN's lattice, with one mean-value k-point and smooth cutoffs centred on 480 eV (HSE06 and HISS) and 510 eV (DD-r²SCAN and r²SCAN). Each charge's start came from a search of many sites, shapes and spins in r²SCAN and HSE06, on an earlier build. HSE06 relaxed those starts. To find two states that a downhill path joins, one charge's structure is then given the other charge and relaxed. Each method relaxed both states at those spins, and followed each along the line through the minima, with closed shells kept unpolarised. Lower electronic states were searched for at both minima's structures, and not at the other points. The points take a looser SCF tolerance than the default, which moved a test's energy by under 0.2 meV. Where the carrier leaves its orbital on the defect, the difference of the two curves is extended as a straight line. Levels have Kumagai and Oba's correction (Phys. Rev. B 89, 195205), and count from that method's own band edges. The ions beyond the cell are added, as a second vibration that a point charge displaces, to the relaxation energies, Huang–Rhys factors, light, barriers and cross-sections. Cross-sections follow Alkauskas, Yan and Van de Walle (Phys. Rev. B 90, 075202), on each method's anharmonic curves. All take HSE06's electron–phonon coupling with the bands within 26 meV of the edge, uncorrected for the cell's charge, and a point charge's Sommerfeld factor at HSE06's harmonic mean mass. That analysis is by our own code. There is no spin–orbit coupling, dispersion term, vibrational entropy or narrowing of the gap by vibrations.", "lab_check": {"result": "This kind missed most of the marks that were set before it was compared with measurements. Only its levels passed. The figures are HSE06's, mostly for Si, Ge and GaN, and no gate oxide or silicon nitride was checked.", "levels": "Passed in HSE06 and DD-r²SCAN, and missed in the other two. 55 of 57 were found, and missed by 0.13 eV on average (10% of the gap), and by up to 0.67. DD-r²SCAN's missed by 0.13, HISS's by 0.18 and r²SCAN's by 0.28. Differences within a host missed by 0.14 eV, which is 90% of their mean size, though those over 0.2 eV had the right sign in 93% of pairs. The only three in oxides (Ga₂O₃ and ZnO) were all about 0.4 eV too shallow (34 to 71% of their depth). HSE06's gaps of GaN and AlN are 8% too narrow, and the other hybrids' 5 to 16% too wide. Oxides' gaps may be further off.", "relaxation_energies": "Missed. 20 were too large by 0.17 eV on average (53% of the measured mean), as an offset and not a factor, and the other hybrids' were larger still. In GaN about 0.07 eV of that comes from how the measured ones are defined. Changes within a host were good to 28%, and those over 0.1 eV had the right sign in 96% of pairs. Ten phonon energies were 37% too low, largely as they leave out the ions beyond the cell.", "light": "Missed. All 16 energies were too low, by 0.45 eV on average (17%; DD-r²SCAN's missed by 12% and HISS's by 11%) and by up to 1.3 in ZnO, though changes over 0.2 eV within a host all had the right sign. Ten widths in GaN were within 11% on average, but their order was unreliable.", "cross_sections": "Missed badly. 30 of 44 got a value. The 16 that release under three times their relaxation energy were off by a median factor of 10, and by up to 10⁵. The other 14 were off by a median factor of about 6,000, and by up to 10¹⁰ or more, nearly all too low, as were all 7 at attractive centres.", "barriers": "Missed. The cross-sections' own had a value for only 11, which missed by 0.02 eV on average, or as much as their size. Of the 16 classical barriers on the curves, 8 were under 0.1 eV, and the rest were 0.12 to 2.3 eV. So a high barrier or a small cross-section here doesn't show that the real capture is slow."}, "known_error": "A random sample, of 69 levels of 25 defects, was repeated in HSE06 in a cell about twice as large, at one k-point. In gaps over 2 eV the levels moved by 0.3% of the gap on average, the relaxation energies by 1.5% of their mean and the barriers by 5% of theirs. In narrower gaps those were 1.3%, 7% and 27%, the last mostly in a few cases. Cross-sections typically moved under twofold, but at worst by over 10⁵ (in Ge). By the later, fuller set of those repeats, about one in nine distances between the minima, and one in seven Huang–Rhys factors, moved by 10% or more. Searching 26 crossings in all coordinates changed their barriers by about 20% of their mean, and lowered 5 by over 0.1 eV. In a small cell, VASP's HSE06 repeated 172 sums of the two relaxation energies to 0.3% of their mean in the wider gaps, and to 0.5% in the narrower. In one more it ended in another electronic state, and was 55% higher. A barrier that rests on an extended curve is rough. Searching 61 defects again, with three times the random moves, found a lower state at 7 of their 183 stable charges (4%).", "definitions": "Q is the mass-weighted distance along the straight line from the higher charge's minimum (x = 0) to the lower's (x = 1). A charge's relaxation energy is its energy at the other's structure above its own minimum. Its phonon energy is from the cell's curvature along Q about that minimum, and its Huang–Rhys factor counts the phonons in its relaxation. A barrier on the curves is the least classical energy at which the two states meet, with the carrier at its band's edge. Tunnelling or a crossing off the line can make a real activation energy far lower, and a repulsive centre's field adds to it. Marcus's is (released − λ)²/4λ, for the mean relaxation energy λ, where the two are within twofold. A capture is inverted if it releases more than the final charge's relaxation energy. Light's energies are vertical ones, between the level and that band's edge. They're given where they lie in the gap and both charges keep the carrier on the defect, and don't show that it glows. A width is at half height, for a Gaussian. It takes one vibration along the line for all those in the cell, and so is narrower than they would give wherever soft and stiff ones both take part. A cross-section is for direct capture by many phonons alone, into one final structure, and is the coefficient over √(3kT/m), with the density-of-states mass. It leaves out capture through excited or hydrogen-like states, other vibrations, Auger capture and light, so a real one can be far larger. The carrier is taken to be in its band, though many oxides trap holes by themselves. A host's atom between the sites, with an empty site beside it, has sometimes just swung aside by about 1 Å, with its bonds whole. A small v is a vacancy.", "notes_with_values_in_HSE06_unless_they_name_another_method": ["Some of these results are doubtful; see the notes after them."], "band_gap_eV": {"HSE06": 3.21, "DD-r²SCAN": 3.69, "HISS": 4.06, "r²SCAN": 2.36}, "level_above_valence_band_eV": {"HSE06": 0.08, "DD-r²SCAN": 0.19, "HISS": 0.42, "r²SCAN": -0.63}, "distance_between_the_minima_u½Å": {"HSE06": 6.38, "DD-r²SCAN": 6.45, "HISS": 6.34, "r²SCAN": 6.51}, "longest_move_of_an_atom_Å": {"HSE06": 0.56, "DD-r²SCAN": 0.57, "HISS": 0.55, "r²SCAN": 0.59}, "part_of_each_relaxation_energy_from_ions_beyond_the_cell_eV": 0.14, "states": [{"charge": 3, "net_spin_μB": 0, "structure_in_HSE06": "One As lies between the sites, with 2 N at 1.93 to 2.02 Å, 1 Be at 2.33 Å and 2 Ga at 2.40 to 2.42 Å. One Be lies 0.64 Å from a 4-fold site of Ga, with 3 N at 1.65 to 1.81 Å and 1 As at 2.33 Å. A 4-fold site of N is empty, 1.13 Å from the As and 2.57 Å from the Be. Those two atoms are 2.33 Å apart.", "relaxation_energy_eV": {"HSE06": 0.81, "DD-r²SCAN": 0.8, "HISS": 1.03, "r²SCAN": 0.36}, "phonon_energy_meV": {"HSE06": 29, "DD-r²SCAN": 28, "HISS": 32, "r²SCAN": 24}, "Huang_Rhys_factor": {"HSE06": 25.0, "DD-r²SCAN": 25.0, "HISS": 29.0, "r²SCAN": 11.0}}, {"charge": 2, "net_spin_μB": 1, "structure_in_HSE06": "One As lies 0.64 Å from a 4-fold site of N, with 1 N at 1.96 Å, 1 Be at 2.22 Å and 2 Ga at 2.35 to 2.36 Å. One Be lies 0.67 Å from a 4-fold site of Ga, with 3 N at 1.66 to 1.76 Å and 1 As at 2.22 Å. Those two atoms are 2.22 Å apart. Of the host's other atoms, these have drawn apart: Ga–N from 1.95 to 2.73 Å.", "relaxation_energy_eV": {"HSE06": 2.18, "DD-r²SCAN": 2.27, "HISS": 2.46, "r²SCAN": 2.08}, "phonon_energy_meV": {"HSE06": 27, "DD-r²SCAN": 27, "HISS": 31, "r²SCAN": 25}, "Huang_Rhys_factor": {"HSE06": 77.0, "DD-r²SCAN": 79.0, "HISS": 77.0, "r²SCAN": 79.0}}], "electron_capture": {"reaction": "As_N–Be_Ga(+3) + e⁻ → As_N–Be_Ga(+2)", "centre": "attractive", "energy_released_eV": {"HSE06": 3.13, "DD-r²SCAN": 3.5, "HISS": 3.64, "r²SCAN": 3.0}, "barrier_rests_on_an_extended_curve_in": "HSE06, DD-r²SCAN, HISS and r²SCAN", "barrier_on_the_curves_eV": {"HISS": "0.4 to 0.7, by where the extension begins"}, "emitted_light_eV": {"HSE06": 0.95, "DD-r²SCAN": 1.23, "HISS": 1.18, "r²SCAN": 0.92}, "its_width_at_0_K_eV": {"HSE06": 0.42, "DD-r²SCAN": 0.42, "r²SCAN": 0.44}, "doubts_on_the_cross_section": "An attractive centre often captures much faster through its hydrogen-like states.", "direct_multiphonon_cross_section_at_300_K_cm²": {"HSE06": 2.7e-17, "DD-r²SCAN": 3.6e-19, "r²SCAN": 1.3e-16}, "its_range_among_the_hybrids_in_decades": 1.9, "in_HSE06": {"coupling_eV_per_u½Å": 0.0087, "coupling_taken_at": "As_N–Be_Ga(+2)", "Sommerfeld_factor_at_300_K": 22.0, "coefficient_at_300_K_cm³_per_s": 7.1e-10, "cross_section_cm²": {"150 K": 1.4e-17, "450 K": 6e-17}, "its_activation_energy_near_300_K_eV": 0.04}}, "hole_capture": {"reaction": "As_N–Be_Ga(+2) + h⁺ → As_N–Be_Ga(+3)", "centre": "repulsive", "energy_released_eV": {"HSE06": 0.08, "DD-r²SCAN": 0.19, "HISS": 0.42, "r²SCAN": -0.63}, "absorbed_light_that_frees_the_carrier_eV": {"HSE06": 2.26, "DD-r²SCAN": 2.46, "HISS": 2.88, "r²SCAN": 1.45}, "doubts_on_the_cross_section": "A point charge overstates the repulsion of so heavy or weakly screened a carrier.", "direct_multiphonon_cross_section_at_300_K_cm²": {"HSE06": "under 1e-24", "DD-r²SCAN": 1.9e-23, "HISS": 9.2e-23, "r²SCAN": "under 1e-24"}, "in_HSE06": {"coupling_eV_per_u½Å": 0.022, "coupling_taken_at": "As_N–Be_Ga(+3)", "Sommerfeld_factor_at_300_K": 7.2e-05}}, "agreement_between_methods": {"the_level_lies": {"in the gap's lower half": "HSE06, DD-r²SCAN and HISS", "outside the gap": "r²SCAN"}, "the_lower_barrier_on_the_curves_is": {"neither, within 0.05 eV or both too high": "HSE06", "the hole's": "DD-r²SCAN", "the electron's": "r²SCAN"}, "the_electron's_capture_is": {"inverted": "HSE06, DD-r²SCAN, HISS and r²SCAN"}, "the_hole's_capture_is": {"not inverted": "HSE06, DD-r²SCAN, HISS and r²SCAN"}, "range_of_λ_among_the_hybrids_as_percent_of_its_mean": 16}, "atoms_in_HSE06": {"orbital_that_takes_the_carrier": "By Löwdin's projections at x = 0.4 and one k-point, which can make like atoms differ, it has 43% on As1 (mostly p) and 18% on N4 (mostly p), and 5% on the half of the atoms that is furthest from the defect.", "bonds_and_near_distances_that_change_most_Å_from_+3_to_+2": ["N4–As1 2.022 → 2.984", "Ga6–N4 2.468 → 1.925", "Ga5–N3 2.344 → 2.729", "As1–Be1 2.331 → 2.222", "Ga4–N4 2.013 → 1.934", "Ga3–N6 1.841 → 1.903"], "columns": "atom | place at x = 0, in Å from the defect's middle | move to x = 1, in Å | moments at x = 0 and 1, in μB | Bader charges likewise", "nearest_atoms": ["As1 | 0.02 -0.76 -0.43 | -0.38 0.40 0.10 | 0.00 0.43 | 0.35 -0.09", "Be1 | 0.98 1.04 0.70 | 0.03 0.02 -0.02 | 0.00 0.03 | 1.70 1.70", "N1 | 0.61 2.37 -0.20 | 0.04 0.05 0.00 | 0.00 0.05 | -1.87 -1.85", "N2 | 0.65 0.70 2.28 | 0.00 0.00 -0.01 | 0.00 0.05 | -1.87 -1.85", "N3 | 1.86 -0.23 -0.26 | -0.27 -0.07 -0.02 | 0.00 0.03 | -1.72 -1.68", "N4 | 0.50 -2.72 -0.36 | 0.10 -0.46 0.09 | 0.00 0.06 | -1.58 -1.66", "Ga1 | -2.84 0.78 0.49 | 0.05 0.00 -0.01 | 0.00 0.04 | 1.59 1.58", "Ga2 | -0.92 -0.30 -2.62 | -0.06 0.06 0.00 | 0.00 0.03 | 1.56 1.54", "Ga3 | -1.15 -2.53 0.69 | 0.16 0.08 -0.15 | 0.00 0.04 | 1.54 1.51", "Ga4 | 2.24 -2.11 0.45 | -0.15 -0.04 -0.05 | 0.00 0.01 | 1.69 1.69", "Ga5 | 3.88 0.73 0.43 | 0.10 0.04 0.03 | 0.00 0.00 | 1.66 1.62", "N5 | -1.02 -2.17 -2.99 | 0.03 0.03 0.07 | 0.00 0.06 | -1.67 -1.66", "N6 | -1.01 -2.17 2.49 | 0.02 -0.01 -0.07 | 0.00 0.00 | -1.66 -1.68", "Ga6 | 0.59 -5.06 0.42 | 0.03 0.07 -0.04 | 0.00 0.01 | 1.64 1.69"]}, "curves_in_HSE06": {"columns": "x | Q in u½Å | the cell's energy in eV above its own minimum, of As_N–Be_Ga(+3) | of As_N–Be_Ga(+2). Brackets mark a point that the curve leaves out, as one charge's electrons are changing their state there or before it, and a dash one that wasn't obtained.", "points": ["-0.52 | -3.34 | 2.686 | –", "-0.43 | -2.72 | 1.459 | –", "-0.31 | -1.98 | 0.614 | –", "-0.26 | -1.67 | 0.399 | (2.760)", "0.00 | 0.00 | 0.000 | 2.037", "0.20 | 1.28 | 0.100 | 1.395", "0.40 | 2.55 | 0.279 | 0.843", "0.60 | 3.83 | 0.437 | 0.412", "0.80 | 5.11 | 0.549 | 0.117", "1.00 | 6.38 | 0.668 | 0.000", "1.23 | 7.83 | 1.014 | 0.215", "1.37 | 8.73 | (1.479) | 0.636", "1.52 | 9.70 | (2.314) | 1.441", "1.67 | 10.63 | (3.540) | 2.649"]}, "host_crystal": {"primitive_cell_Å": ["3.1839 0.0000 0.0000", "-1.5920 2.7574 0.0000", "0.0000 0.0000 5.1846"], "supercell_matrix": [[3, -1, 1], [-2, -3, 2], [1, -2, -2]], "nearest_image_Å": 12.6, "means_over_directions_in_r²SCAN": {"optical_permittivity": 5.43, "static_permittivity": 9.95, "mean_longitudinal_optical_phonon_meV": 91}, "masses_of_one_band_and_valley_in_HSE06": {"electron": {"density_of_states": 0.2, "harmonic_mean": 0.2}, "hole": {"density_of_states": 1.4, "harmonic_mean": 0.51}}}, "notes_on_the_results": {"notes_with_values_in_HSE06_unless_they_name_another_method": ["This As_N–Be_Ga(+3) lies 0.07 eV above the lowest that was found at that charge, and so is metastable. The level between the two charges' lowest states is at 0.14 eV from the valence band's edge.", "In As_N–Be_Ga(+3), As has left its site.", "As_N–Be_Ga(+3) is never the lowest charge (a negative U), by at least 0.12 eV: +4 and +2 are equal at 0.26 eV from the valence band's edge.", "The search for starts, in HSE06 or r²SCAN, met a state a little under its own lowest As_N–Be_Ga(+3), at this charge or another, in which the host had rearranged further or another defect had formed. That state wasn't taken as a start.", "At the other charge's structure As_N–Be_Ga(+3) has a lower electronic state than the one whose values are given: by 0.08 eV in HSE06 (net spin 2 μB), 0.14 eV in DD-r²SCAN (net spin 2 μB), 0.13 eV in HISS (net spin 2 μB) and 0.06 eV in r²SCAN (net spin 2 μB).", "The search for starts, in HSE06 or r²SCAN, met a state a little under its own lowest As_N–Be_Ga(+2), at this charge or another, in which the host had rearranged further or another defect had formed. That state wasn't taken as a start.", "In HISS the range of the electron's barrier includes an extension from a point at which two orbitals seem to mix, which tends to be too high.", "In HISS the carrier changes its orbital on the defect between the minima. The curves keep to one orbital, so barriers beyond that change are less sure.", "In r²SCAN the level lies outside the gap, so one of the two charges would give up its carrier to a band.", "In r²SCAN the relaxation energy of As_N–Be_Ga(+3) is from a calculated point that the curves leave out, where the carrier has partly spread. The extended curve passes above it, at 0.42 eV, since the spreading lowers that point and the extension can overshoot."]}, "run_times": ["HSE06 relaxation and search for lower electronic states in our DFT code, 4 runs (156 atoms): 25 to 44 s each on one H100.", "HSE06 in our DFT code: both charges' relaxations, the points of both curves, and the searches for lower electronic states (156 atoms): 230 s on one H100.", "HSE06 relaxation of the perfect supercell, and band edges in the primitive cell, in our DFT code (156 atoms): 19 s on one H200.", "HSE06 electron–phonon couplings with the band edges in our DFT code (156 atoms): 128 s on one H100.", "DD-r²SCAN in our DFT code: both charges' relaxations, the points of both curves, and the searches for lower electronic states (156 atoms): 259 s on one H100.", "DD-r²SCAN relaxation of the perfect supercell, and band edges in the primitive cell, in our DFT code (156 atoms): 17 s on one H200.", "HISS in our DFT code: both charges' relaxations, the points of both curves, and the searches for lower electronic states (156 atoms): 298 s on one H100.", "HISS relaxation of the perfect supercell, and band edges in the primitive cell, in our DFT code (156 atoms): 28 s on one H200.", "r²SCAN in our DFT code: both charges' relaxations, the points of both curves, and the searches for lower electronic states (156 atoms): 968 s on 32 vCPUs (AMD EPYC 9755).", "r²SCAN relaxation of the perfect supercell, and band edges in the primitive cell, in our DFT code (156 atoms): 12 s on one H200."]}